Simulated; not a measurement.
{"formula": "LaV2Fe9", "space_group": "R-3m", "property": "orbital make-up of the electronic states", "method": {"name": "r²SCAN, with Löwdin's projections of the states", "program": "our DFT code", "known_error": "In our tests on 61 crystals, our DFT code and VASP agreed within 0.05 eV on a centre and 1 point on a share nine times in ten, but another choice of orbitals often changes a share by 10 to 60% of itself, and typically moves a centre by 0.1 eV, or by 0.3 for an early metal's d and 0.7 for a metal's p."}, "notes": ["Our DFT code projects the states on free atoms' orbitals, made orthogonal by Löwdin's method, and our own script averages over energy, so counts and shares are approximate.", "A shell's centre is the mean energy of the middle 80% of its filled states, over all its element's atoms, and its marks are the means around their 10% and 90% points. Its count includes its share of the bonds, so a formally empty shell has one too.", "Energies are from the Fermi level, and states are counted down to −12 eV, or −17 for La 5d and V 3d. A shell may have gaps between its marks, so its centre is a mean and needn't be a level. Weight in a distant band can pull a mark far out, and the centre too.", "Densities of states are of both spins, and are converged to about 5%, except beside narrow peaks and in dips. Those at the Fermi level are averaged over about 0.1 eV, so beside a steep edge they take in its tail.", "The rest of the states lies in shells that aren't named, such as most elements' outer s, or in no orbital, as between the atoms. Most metals' empty p shells aren't projected on, so their neighbours' counts and shares take in part of that weight.", "The d shell of La is wide enough to take in part of the neighbours' states, so its weight in the filled states and at the Fermi level can be too high.", "The f shell of La is empty in the free atom, so its count is mixed in from other states, and its weight in the filled states and at the Fermi level depends much on the projection.", "The remaining notes are on the crystal's structure and ground state.", "r²SCAN puts the magnetic metals Cr, Fe and Co too low in energy beside many of their compounds, so one that has been made can seem unstable, most of all where that element is among its competing phases.", "r²SCAN can give a metal moments that are too large, or that the real one lacks, and can choose the wrong order."], "values": {"filled_shells": {"La 5d": {"electrons_per_atom": 2.8, "centre_eV": -2.73, "lower_mark_eV": -4.9, "upper_mark_eV": -0.8}, "La 4f": {"electrons_per_atom": 0.3, "centre_eV": -1.71, "lower_mark_eV": -3.8, "upper_mark_eV": -0.5}, "V 3d": {"electrons_per_atom": 3.8, "centre_eV": -1.93, "lower_mark_eV": -3.7, "upper_mark_eV": -0.4}, "Fe 3d": {"electrons_per_atom": 6.7, "centre_eV": -2.59, "lower_mark_eV": -4.4, "upper_mark_eV": -0.9}}, "states_at_the_fermi_level_per_eV_per_atom": 0.74, "mean_states_per_eV_per_atom_in_ranges_from_the_fermi_level": {"−1.5 to 0 eV": 1.06, "−0.3 to 0 eV": 0.8, "0 to 0.3 eV": 0.56, "0 to 1.5 eV": 0.96}, "shares_at_the_fermi_level_percent": {"Fe 3d": 56, "V 3d": 24, "La 5d": 3, "the rest": 17}, "states_at_the_fermi_level_per_eV_per_atom_of_its_element": {"La 5d": 0.27, "La 4f": 0.034, "V 3d": 1.06, "Fe 3d": 0.55}}, "structure": {"cell": {"a": 4.983, "c": 23.734}, "sites": [["La", "3a", 0, 0, 0], ["V", "6c", 0, 0, 0.1457], ["Fe", "3b", 0, 0, 0.5], ["Fe", "6c", 0, 0, 0.3331], ["Fe", "18h", 0.1662, 0.8338, 0.2456]], "relaxed_in": "r²SCAN", "starting_structure": "a guess, made by putting other elements into a known structure and scaling its cell"}, "ground_state": {"method": "r²SCAN", "program": "our DFT code", "energy_above_hull_meV_per_atom": 163, "magnetic_order": "ferrimagnetic"}, "notes_on_the_results": {"notes": ["Within 1.5 eV of the Fermi level the density of states, per eV and atom and averaged over about 0.1 eV, is highest (1.57) at −0.95 eV. Within 1.5 eV of the Fermi level it is lowest (0.55) at +0.15 eV."]}, "run_times": {"this_property": ["Our DFT code, r²SCAN single point with density of states (12 atoms, 9×9×9 k-mesh, 16×16×16 k-mesh for the density of states, spin-polarised): 1.8 min on 16 vCPUs (AMD EPYC)."]}}